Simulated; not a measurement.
{"material": "amorphous In₁₂Se₈₈", "nominal_atomic_percent": {"In": 12.0, "Se": 88.0}, "how_its_cells_were_made": "A learned potential (a NEP) cooled 6 melts of about 100 atoms (starting temperature 1200 K) at 0.7 K/ps, under 0.3 GPa, and another, PET-MAD, annealed them. VASP, in r²SCAN+rVV10 without spin, then relaxed each glass's atoms and volume at 0 K. The melts were cooled under a load, which was chosen to bring six trial glasses near their measured densities. So fast a quench leaves more disorder than a real glass has, and the composition may really crystallise or unmix.", "cell": "Number 3 of 6. One cell's values scatter about the glass's.", "atoms_in_the_cell": {"In": 12, "Se": 88}, "structure": {"method": "A learned potential's quench, last relaxed in r²SCAN+rVV10 by our DFT code.", "cubic_cell_side_angstrom": 14.564, "positions_angstrom": {"In": [[8.66, 8.07, 12.46], [4.07, 12.85, 7.07], [1.2, 6.9, 0.03], [4.09, 8.47, 13.27], [12.45, 11.44, 11.68], [5.37, 6.52, 1.29], [0.86, 9.28, 11.44], [12.21, 0.22, 9.37], [0.78, 12.13, 9.42], [9.48, 11.85, 1.88], [4.05, 10.19, 9.71], [8.96, 3.67, 10.88]], "Se": [[7.32, 3.96, 8.87], [12.87, 8.72, 11.1], [4.73, 4.03, 1.44], [10.49, 1.76, 0.25], [7.72, 9.31, 10.31], [2.42, 11.94, 5.31], [4.62, 1.02, 4.75], [14.02, 14.29, 6.13], [3.22, 8.13, 1.19], [7.53, 6.24, 8.27], [3.78, 2.66, 7.93], [4.79, 12.12, 2.19], [1.45, 6.55, 6.36], [13.07, 12.68, 1.06], [0.49, 9.72, 2.79], [10.09, 10.78, 12.77], [3.11, 1.01, 1.21], [9.02, 11.22, 10.34], [14.4, 5.09, 7.22], [8.32, 2.58, 5.78], [7.95, 2.97, 2.15], [6.0, 14.31, 6.18], [5.94, 11.11, 7.98], [2.05, 1.66, 11.0], [7.43, 5.76, 4.33], [3.99, 10.8, 12.27], [12.69, 12.05, 9.09], [9.27, 9.1, 4.51], [12.99, 3.24, 11.53], [7.2, 0.33, 10.12], [8.59, 4.66, 13.37], [4.39, 8.0, 7.02], [10.66, 4.05, 14.27], [6.5, 11.6, 13.55], [14.36, 0.97, 8.08], [7.78, 1.57, 12.02], [2.1, 7.11, 12.11], [2.95, 5.1, 5.2], [7.02, 12.72, 10.75], [2.81, 1.44, 6.21], [0.14, 12.0, 2.65], [8.92, 8.31, 0.49], [12.04, 3.85, 3.33], [1.73, 0.37, 3.02], [10.39, 2.26, 6.74], [8.93, 5.03, 2.62], [0.96, 4.28, 9.13], [11.36, 2.94, 9.82], [14.24, 6.61, 3.96], [13.96, 2.93, 4.17], [11.28, 14.04, 11.75], [14.17, 5.13, 10.86], [8.91, 1.49, 3.72], [8.17, 11.1, 4.0], [4.25, 1.84, 11.67], [12.88, 5.74, 1.96], [14.14, 1.11, 2.57], [6.46, 13.71, 2.75], [10.69, 9.85, 0.61], [6.27, 9.28, 6.51], [12.17, 0.74, 13.54], [4.59, 4.57, 6.74], [9.98, 0.12, 7.71], [12.49, 7.48, 13.08], [0.04, 4.65, 0.78], [2.31, 14.15, 14.09], [9.57, 13.05, 5.87], [11.45, 11.68, 5.6], [6.15, 6.93, 13.31], [0.84, 1.02, 13.0], [0.43, 11.74, 12.26], [4.64, 7.61, 9.32], [10.13, 6.29, 10.99], [10.99, 7.26, 9.03], [13.78, 8.59, 0.19], [9.63, 6.36, 7.26], [3.25, 4.28, 14.18], [6.14, 10.53, 1.06], [10.55, 9.71, 6.45], [13.41, 8.71, 4.26], [3.19, 13.1, 9.49], [8.39, 13.1, 14.23], [0.4, 12.11, 6.48], [11.36, 13.56, 2.42], [4.51, 4.12, 12.21], [6.95, 0.15, 0.68], [6.5, 7.65, 3.31], [1.52, 9.63, 8.93]]}}, "density": {"method": "The volume that VASP's r²SCAN+rVV10 gave after the learned potential's quench.", "known_error": "It was about 4% under the measured density in 32 chalcogenide glasses and films.", "g_per_cm3": 4.48}, "thermal_conductivity": {"method": "Calculated by the harmonic theory of Allen and Feldman, in r²SCAN+rVV10 without spin, by our plane-wave PAW DFT code. That relaxed the cell's atoms again at its volume, to 0.003 eV/Å, and found its force constants by perturbation theory, at 300 eV and Γ. They were interpolated to 4×4×4 wavevectors, with the long-ranged forces of the Born charges. A mode's diffusivity sums its couplings to the others by the heat flux, and we gave that sum's delta function a Gaussian's standard deviation of 0.35 meV, which is four spacings of the lower half of the modes. The modes have Bose–Einstein statistics, and the structure is frozen at every temperature. Anharmonicity, the long free paths of sound waves, any electrons' heat and a film's interfaces are left out.", "known_error": "It usually reads low, and it failed its check on changes. For about 35 chalcogenide glasses and films at room temperature, it gave a median of about 0.75 of the measured value, and 0.6 to 1.15 for eight in ten. Most bulk selenides read about 0.7, as did Ge₂Sb₂Te₅, the best-measured film, while one laboratory's films and two Te-rich glasses mostly read high. It followed the changes among bulk Ge–Ga–Se glasses, but among like tellurides it did worse than assuming none. Other temperatures are unchecked, and many such glasses soften or crystallise below 600 K.", "at_300_k_w_per_m_k": 0.126, "along_x_y_and_z_at_300_k_w_per_m_k": [0.12, 0.144, 0.115], "by_temperature_w_per_m_k": {"100 K": 0.118, "150 K": 0.123, "200 K": 0.125, "250 K": 0.126, "300 K": 0.126, "400 K": 0.127, "500 K": 0.127, "600 K": 0.127}, "notes_on_the_results": {"cautions": ["It had an imaginary mode of 3.9 cm⁻¹ at Γ, and was pushed along that and relaxed again."]}}, "dielectric_response": {"method": "Perturbation theory in r²SCAN+rVV10 by our DFT code, on one shifted k-point, with the ions' part from the harmonic modes at Γ. One soft mode can dominate that part in a cell.", "known_error": "These weren't checked against measurements, and defect levels in a quenched cell's gap can inflate them. In 99 chalcogenide cells the electronic constant was a median 6% above that of a method in VASP, and the static one 9%.", "electronic_dielectric_constant": 7.3, "static_dielectric_constant": 12.0, "mean_born_charges_e": {"In": 2.89, "Se": -0.39}}, "run_times": ["r²SCAN+rVV10 relaxation, perturbation theory with a field and Allen–Feldman sums in our DFT code (100 atoms): 2,329 s on 16 vCPUs (AMD EPYC)."]}